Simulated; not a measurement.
{"formula": "Ru2SbAs3", "space_group": "Pm", "property": "band gap", "method": {"name": "HSE06, without phonons or spin–orbit coupling, but for the values that name the coupling", "program": "dft"}, "notes": ["HSE06's band edges were sought on its k-mesh, at points where the ground state's bands lie at or near their edges, and where its own levels pointed to a narrower gap. So a place that symmetry doesn't fix is usually taken from those bands, and is only rough.", "The change that spin–orbit coupling makes to the gap is from HSE06 made self-consistent with it.", "Coordinates of k are in the reciprocal axes of the conventional cell."], "structure": {"cell": {"a": 5.574, "b": 3.062, "c": 6.343, "beta": 91.31}, "sites": [["Ru", "1a", 0, 0, 0], ["Ru", "1b", 0.4808, 0.5, 0.5174], ["Sb", "1a", 0.8241, 0, 0.3741], ["As", "1a", 0.1773, 0, 0.6515], ["As", "1b", 0.3205, 0.5, 0.1421], ["As", "1b", 0.6666, 0.5, 0.8766]], "relaxed_in": "r²SCAN", "starting_structure": "a calculated one from the Open Quantum Materials Database"}, "values": {"band_gap_eV": 0.65, "gap_type": "indirect", "valence_top_at": "near k = (0.5, 0.15, −0.5)", "conduction_bottom_at": "near k = (0, 0.25, 0)", "least_direct_gap_eV": 1.18, "least_direct_gap_at": "near k = (0.04, 0.25, −0.3)", "band_gap_with_spin_orbit_eV": 0.64, "least_direct_gap_with_spin_orbit_eV": 1.13}, "ground_state": {"method": "r²SCAN", "program": "dft", "energy_above_hull_meV_per_atom": 41, "band_gap_eV": 0.32, "band_gap_with_spin_orbit_eV": 0.33, "magnetic_order": "none"}, "notes_on_the_results": {"on_the_method": {"known_error": "In our tests on 13 compounds of Ru, Rh or Os without moments, to which it gave under 2.3 eV, HSE06's gap was always wider than the measured one, by 0.35 eV on average."}}, "run_times": {"this_property": ["HSE06 single point with band energies, 2 runs (6 atoms): 16 s (36 k-points, bands at 3 k-points) and 36 s (180 k-points, bands at 8 k-points) on 16 vCPUs (AMD EPYC).", "HSE06+SOC single point with band energies (6 atoms, 36 k-points, bands at 3 k-points): 2.6 min on 16 vCPUs (AMD EPYC).", "Together these used 56 vCPU-minutes."]}}